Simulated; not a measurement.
{"formula": "Cs3Ta(O2)4", "space_group": "I-42m", "property": "Raman spectrum", "method": {"name": "harmonic modes at Γ, from force constants, Born charges and Raman tensors by perturbation theory in r²SCAN, with Placzek's formula for a powder's areas at 532 nm and 300 K, off resonance", "program": "The DFT code, with our own scripts for the modes, their symmetries and their areas", "known_error": "In our tests on 40 insulators, half of 110 measured Raman lines were met within 1.4%, and nine in ten within 7%; the line of largest area was the one that is measured strongest in 8 of 10 crystals (whose spectra we took from memory), and no efficiency was set against a measured one."}, "notes": ["Strongest means of largest area. Widths aren't calculated, and a narrow line may stand taller.", "Only a few kinds of bond are examined in naming a mode's motion, so it may also stretch others.", "Polar modes are given at their transverse frequencies, with only the Raman area that is scattered within about 15 cm⁻¹ of those. Their longitudinal and oblique waves scatter at other frequencies, and are left out of the lines, the total and the shares.", "Stability away from Γ wasn't calculated.", "The values leave out spin–orbit coupling.", "The remaining notes are on the crystal's structure and ground state.", "In a wide-gap oxide of Ti, V, Nb, Ta, Mo or W, the gap in r²SCAN is typically 0 to 15% below the measured edge of absorption, by our tests."], "values": {"lines_allowed_by_symmetry": 22, "strongest_line_cm-1": 898, "strongest_line_percent_of_area": 22, "strongest_line_efficiency_1e-9_per_cm_per_sr": 53, "total_efficiency_1e-9_per_cm_per_sr": 240, "lines": [{"frequency_cm-1": 40, "symmetry": "B2", "area_percent_of_strongest": null, "kinetic_energy_and_motion": "Cs 75%"}, {"frequency_cm-1": 52, "symmetry": "E", "area_percent_of_strongest": 29, "kinetic_energy_and_motion": "Cs 80%, O 20%"}, {"frequency_cm-1": 57, "symmetry": "B1", "area_percent_of_strongest": 31, "kinetic_energy_and_motion": "Cs 100%"}, {"frequency_cm-1": 63, "symmetry": "E", "area_percent_of_strongest": 5, "kinetic_energy_and_motion": "Cs 83%"}, {"frequency_cm-1": 85, "symmetry": "B2", "area_percent_of_strongest": "<1", "kinetic_energy_and_motion": "Cs 68%, Ta 19%"}, {"frequency_cm-1": 91, "symmetry": "E", "area_percent_of_strongest": 3, "kinetic_energy_and_motion": "Cs 60%, Ta 21%, O 19%"}, {"frequency_cm-1": 124, "symmetry": "E", "area_percent_of_strongest": "<1", "kinetic_energy_and_motion": "O 79%, Cs 19%; shifts O₂ groups"}, {"frequency_cm-1": 202, "symmetry": "E", "area_percent_of_strongest": 3, "kinetic_energy_and_motion": "O 85%"}, {"frequency_cm-1": 205, "symmetry": "A1", "area_percent_of_strongest": 17, "kinetic_energy_and_motion": "O 100%; shifts O₂ groups"}, {"frequency_cm-1": 244, "symmetry": "B2", "area_percent_of_strongest": "<1", "kinetic_energy_and_motion": "O 76%, Ta 23%"}, {"frequency_cm-1": 265, "symmetry": "B1", "area_percent_of_strongest": 63, "kinetic_energy_and_motion": "O 100%; shifts O₂ groups"}, {"frequency_cm-1": 280, "symmetry": "E", "area_percent_of_strongest": 34, "kinetic_energy_and_motion": "O 94%"}, {"frequency_cm-1": 299, "symmetry": "B1", "area_percent_of_strongest": 1, "kinetic_energy_and_motion": "O 100%; turns O₂ groups"}, {"frequency_cm-1": 405, "symmetry": "E", "area_percent_of_strongest": "<1", "kinetic_energy_and_motion": "O 90%; turns O₂ groups"}, {"frequency_cm-1": 454, "symmetry": "B2", "area_percent_of_strongest": 14, "kinetic_energy_and_motion": "O 99%; shifts O₂ groups"}, {"frequency_cm-1": 516, "symmetry": "E", "area_percent_of_strongest": 13, "kinetic_energy_and_motion": "O 88%; stretches Ta–O"}, {"frequency_cm-1": 518, "symmetry": "A1", "area_percent_of_strongest": 47, "kinetic_energy_and_motion": "O 100%; stretches Ta–O"}, {"frequency_cm-1": 543, "symmetry": "B2", "area_percent_of_strongest": 3, "kinetic_energy_and_motion": "O 83%, Ta 17%; stretches Ta–O"}, {"frequency_cm-1": 568, "symmetry": "A1", "area_percent_of_strongest": 45, "kinetic_energy_and_motion": "O 100%; shifts O₂ groups"}, {"frequency_cm-1": 874, "symmetry": "E", "area_percent_of_strongest": 37, "kinetic_energy_and_motion": "O 100%; stretches O–O"}, {"frequency_cm-1": 879, "symmetry": "B2", "area_percent_of_strongest": 10, "kinetic_energy_and_motion": "O 100%; stretches O–O"}, {"frequency_cm-1": 898, "symmetry": "A1", "area_percent_of_strongest": 100, "kinetic_energy_and_motion": "O 100%; stretches O–O"}], "optical_modes_by_where_symmetry_allows_them": {"Raman": "4A1 + 3B1", "Raman and infrared": "6B2 + 9E", "neither Raman nor infrared": "2A2"}, "mean_electronic_permittivity": 2.76}, "structure": {"cell": {"a": 7.435, "c": 8.292}, "sites": [["Cs", "2a", 0, 0, 0], ["Cs", "4d", 0, 0.5, 0.25], ["Ta", "2b", 0, 0, 0.5], ["O", "8i", 0.1294, 0.1294, 0.3227], ["O", "8i", 0.1953, 0.1953, 0.4821]], "relaxed_in": "r²SCAN", "starting_structure": "a calculated one from the Materials Project"}, "measured": ["The measured highest Raman-active phonon that isn't an LO mode is 830 cm⁻¹, at room temperature, by Raman scattering, on a powder (Haxhillazi, thesis, 2003).", "A measured frequency includes anharmonicity, which a harmonic one leaves out, and a mode that the measurement doesn't see can lie higher."], "ground_state": {"method": "r²SCAN", "program": "dft", "energy_above_hull_meV_per_atom": 102, "magnetic_order": "none"}, "notes_on_the_results": {"notes": ["Its lines under 50 cm⁻¹ aren't counted among the strongest, in the shares or in the efficiencies. They lie close to the laser's own line, and their areas go nearly as the inverse square of an unsure frequency. As calculated, and in percent of the strongest line above 50 cm⁻¹, the area is 1 at 40 cm⁻¹.", "In the vibration at 898 cm⁻¹, with the largest move of an atom taken as 0.1 Å, the first-order changes of length include +0.19 Å for O–O (1.49 Å long), +0.05 Å for Ta–O (2.00 to 2.06 Å long) and −0.10 to +0.03 Å for Cs–O (2.98 to 3.49 Å long, and changing most at 3.00).", "For the three strongest lines above 50 cm⁻¹, the sites with at least 15% of the kinetic energy are: O1 (53%) and O2 (47%) in the A1 line at 898 cm⁻¹; O2 (74%) and O1 (26%) in the B1 line at 265 cm⁻¹; O2 (89%) in the A1 line at 518 cm⁻¹. An element's sites are numbered in the structure's order."]}, "run_times": {"this_property": ["r²SCAN DFPT Γ-point phonons, permittivity and Born charges with their ground state (12 atoms, 45 k-points, further k-points of its own for the field's response): 51 s on 16 vCPUs (Intel Xeon).", "r²SCAN DFPT Raman tensors and χ⁽²⁾ with their ground state (12 atoms, 3×3×3 k-mesh, further k-points of its own for the field's response): 25 s on 16 vCPUs (AMD EPYC).", "Together these used 20 vCPU-minutes."]}}